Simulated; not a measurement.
{"formula": "Mg3ZnSe4", "space_group": "P-43m", "property": "point defect", "of": {"defect": "Se on Zn's site"}, "method": {"name": "r²SCAN+rVV10 supercell at one k-point, searched from several starting structures in PBEsol, corrected for its size, and set against HSE06's band edges", "program": "VASP 6.6.1, with our DFT code for the band edges and the permittivity, and pydefect 0.10.1 for the correction", "known_error": "This sort of defect wasn't checked systematically, but donors' levels deeper than 0.1 eV were 0.4 eV from measured ones on average, and anion vacancies' 0.6 eV; formation energies were 0.5 eV off for Schottky and Frenkel pairs, nearly all in halides, and a like calculation of neutral oxygen vacancies was 0.8 eV off."}, "notes": ["Charges from +4 to −4 were calculated, in a supercell of 48 atoms whose images lie 10.1 Å apart. There, at one mean-value k-point, away from Γ, VASP relaxed 33 defect structures with PBEsol, and then, with r²SCAN+rVV10, the best at each charge that the defect held. A relaxation stops, often at its first step in the second functional, once it is predicted to gain under 4 meV more in the first or 8 meV in the second, and that gain is counted. One that runs out of steps may have up to 50 meV left. The size correction (after Kumagai and Oba) uses a static permittivity of 7.3.", "The remaining notes are on the crystal's structure and ground state.", "The gap in r²SCAN+rVV10 is typically 20 to 30% too narrow, by our tests."], "caution": "Some of these results are doubtful; see the notes after them.", "values": {"host_band_gap_eV": 3.25, "stable_charges": [2, 1, 0, -1, -2], "transition_levels": [{"charges": "+2/+1", "above_valence_band_eV": 0.39, "below_conduction_band_eV": 2.86}, {"charges": "+1/0", "above_valence_band_eV": 0.87, "below_conduction_band_eV": 2.38}, {"charges": "0/-1", "above_valence_band_eV": 2.21, "below_conduction_band_eV": 1.04}, {"charges": "-1/-2", "above_valence_band_eV": 2.3, "below_conduction_band_eV": 0.95}], "formation_energy_with_fermi_level_at_valence_band_top_eV": {"+2": 0.43, "+1": 0.82, "0": 1.69, "-1": 3.9, "-2": 6.2, "-3": 9.85}, "formation_energy_with_fermi_level_in_mid_gap_eV": 1.69, "growth_for_these_energies": {"favours_the_defect": "most", "chemical_potentials_from_elements_at_0_K_eV": {"Se": -0.07, "Zn": -1.59}, "in_equilibrium_with": ["the phases into which the crystal would decompose, in its place", "solid MgSe from the Materials Project", "solid ZnSe from the Materials Project", "solid MgSe₂ from the Materials Project"]}, "opposite_growth": {"chemical_potentials_from_elements_at_0_K_eV": {"Se": -1.66, "Zn": 0.0}, "in_equilibrium_with": ["the phases into which the crystal would decompose, in its place", "elemental Zn", "solid ZnSe from the Materials Project"], "adds_to_formation_energy_eV": 3.18}, "unpaired_electrons": {"+2": 0, "+1": 1, "0": 0, "-1": 1, "-2": 0}, "capture_of_a_carrier": {"charge_before": -1, "captures": "hole", "zero_phonon_line_eV": 2.21, "relaxation_energy_eV": 1.07, "mean_phonon_energy_meV": 16, "huang_rhys_factor": 65.8, "classical_barrier_to_nonradiative_capture_eV": 0.31, "emission_peak_if_radiative_eV": 1.15, "emission_width_at_300_K_eV": 0.56}}, "structure": {"cell": {"a": 5.857}, "sites": [["Mg", "3c", 0, 0.5, 0.5], ["Zn", "1a", 0, 0, 0], ["Se", "4e", 0.2434, 0.2434, 0.2434]], "relaxed_in": "r²SCAN+rVV10", "starting_structure": "a calculated one from the Alexandria database"}, "ground_state": {"method": "r²SCAN+rVV10", "program": "our DFT code", "energy_above_hull_meV_per_atom": 31, "magnetic_order": "none"}, "notes_on_the_results": {"notes": ["Aligned by the mean electrostatic potential, HSE06's valence-band top lies 0.34 eV below r²SCAN+rVV10's, and its conduction-band bottom 0.13 eV above r²SCAN+rVV10's, whose gap is 2.78 eV with the supercell's settings. Unless it is said below, a deep level stays put while those edges move, so its depth changes by that edge's shift.", "At a charge of +2, it has 4 Se at 2.58 Å, where Zn had 4 Se at 2.47 Å. At a charge of +1, with one unpaired electron and 82% of the atoms' spin on two Se, it has 4 Se at 2.56 to 3.05 Å, where Zn had 4 Se at 2.47 Å, and lies 0.5 Å off the site. At a charge of 0, it has 3 Se at 2.58 to 2.60 Å, where Zn had 4 Se at 2.47 Å (of which 1 Se is now 3.45 Å away), and lies 0.9 Å off the site. At a charge of −1, with one unpaired electron and 60% of the atoms' spin on one Se, it has 2 Se at 2.50 to 2.74 Å and 1 Mg at 2.90 Å, where Zn had 4 Se at 2.47 Å (of which 2 Se are now 3.09 to 3.57 Å away), and lies 1.2 Å off the site, and one Se atom has moved 0.8 Å away from the defect's site. At a charge of −2, it has 2 Se at 2.48 to 2.93 Å and 2 Mg at 2.64 to 2.67 Å, where Zn had 4 Se at 2.47 Å (of which 2 Se are now 3.70 Å away), and lies 1.7 Å off the site, and one Se atom has moved 1.3 Å away from the defect's site.", "These energies put the crystal 31 meV per atom above its competing phases of other formulas, so it is taken as level with them, which narrows the chemical potentials' range or fixes them.", "At a charge of −1 the defect can capture a hole from the valence-band top, which frees 2.21 eV. The atoms then move, by 8.7 amu^½ Å in mass-weighted distance, and give 1.07 eV to phonons, so the emission peaks at 1.15 eV. Of that relaxation, 0.13 eV is the correction for the cell's size, mostly for the ions' polarisation beyond it. The motion and its forces are only those within the cell. By the forces that set off that motion, the phonons' mean energy is 16 meV, and so the Huang–Rhys factor is 66. That makes the band 0.31 eV wide at half its height in the cold, and 0.56 eV at 300 K. The two states' parabolas cross 0.31 eV up, which is the classical barrier to capture without light. Any error in HSE06's gap passes into these energies. Stiff modes rule the phonons' mean energy, so the Huang–Rhys factor is a lower bound. In our tests in GaN, this method's emission peaks were 0.15 to 0.9 eV too low.", "At a charge of −4 at least one starting structure didn't settle, or rearranged the whole cell, and is left out.", "With the Fermi level at the valence-band top, the formation energy is 14.07 eV at a charge of −4. By these runs that charge is never stable, and in a larger cell the defect may not keep it.", "With the Fermi level less than 0.15 eV below the conduction-band bottom its energy is below zero, so it would form until it had pushed the Fermi level back.", "The charge −1 is stable by only 0.04 eV, which is within this method's error, so it may not be stable at all. Only the nearest neighbours are listed, so longer bonds may be left out. HSE06 often makes so wide a gap too narrow, by a few tenths of an eV or, in the widest, by over 2 eV, so levels may lie further from one edge or both than is given, and one just inside the true gap may be missed. The edges' error also passes into the formation energies of charged states, and of those with a shallow or localised carrier."]}, "run_times": {"this_property": ["Our DFT code, r²SCAN single point, 2 runs (8 atoms): 7 s (54 k-points) and 27 s (256 k-points) on 4 vCPUs.", "Our DFT code, r²SCAN single point with band energies, 3 runs (8 atoms): from 4 s (54 k-points, bands at 2 k-points) to 9 s (54 k-points, bands at 19 k-points) on 4 vCPUs, summing to 21 s.", "Our DFT code, HSE06 single point (8 atoms, 54 k-points): 9 s on 16 vCPUs (AMD EPYC).", "Our DFT code, r²SCAN DFPT Γ-point phonons, permittivity and Born charges with their ground state (8 atoms, 5×5×5 k-mesh, further k-points of its own for the field's response): 71 s on 4 vCPUs (Intel Xeon 6975P-C).", "pydefect, finite-size charge corrections, 35 runs: 2 to 4 s each on 4 vCPUs (AMD EPYC), summing to 97 s.", "Its runs, timed or not, include those on the perfect crystal, and any on an element, but not those behind its hull of competing phases."]}}